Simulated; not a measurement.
{"formula": "Co5Al", "space_group": "C2/m", "property": "Bader charges", "method": {"name": "r²SCAN, with Bader's analysis of the density", "program": "our DFT code", "known_error": "In our tests on over 100 crystals, our DFT code's and VASP's mean charges of an element differed by 0.01 e in the median, and by about 0.3 e at most, in perchlorates, where our DFT code's match a calculation with all the electrons."}, "notes": ["Sites are numbered by element in the order of the structure's list, and are given only where an element's atoms differ by 0.05 e or more.", "A Bader charge is not an oxidation state: in a salt it's usually smaller, and in an alloy it also counts how the atoms share the space.", "Our own script averages the atoms' charges, and gives any maximum of the density on a bond between two like atoms of a non-metal or metalloid to those atoms.", "Electrons between the atoms, as in an electride, count as an atom's unless the density has a maximum there.", "The remaining notes are on the crystal's structure and ground state.", "r²SCAN puts the magnetic metals Cr, Fe and Co too low in energy beside many of their compounds, so one that has been made can seem unstable, most of all where that element is among its competing phases.", "r²SCAN can give a metal moments that are too large, or that the real one lacks, and can choose the wrong order."], "values": {"mean_charges_e": {"Co": -0.37, "Al": 1.86}, "charges_of_unlike_sites_e": {"Co1": -0.02, "Co2": -0.45, "Co3": -0.47}, "mean_basin_volumes_Å3": {"Co": 12.4, "Al": 5.7}}, "structure": {"cell": {"a": 8.905, "b": 2.841, "c": 5.654, "beta": 108.46}, "sites": [["Co", "2a", 0, 0, 0], ["Co", "4i", 0.3281, 0, 0.6705], ["Co", "4i", 0.3337, 0, 0.1605], ["Al", "2c", 0, 0, 0.5]], "relaxed_in": "r²SCAN", "starting_structure": "a calculated one from the Alexandria database"}, "ground_state": {"method": "r²SCAN", "program": "our DFT code", "energy_above_hull_meV_per_atom": 47, "magnetic_order": "ferromagnetic"}, "notes_on_the_results": {"notes": ["The remaining notes are on the crystal's structure and ground state.", "The crystal's relaxation began in space group Cm with 6 atoms in the primitive cell, and ended within 0.03 Å of the higher symmetry of space group C2/m."]}, "run_times": {"this_property": ["Our DFT code, r²SCAN single point with Bader charges (6 atoms, 1,620 k-points, spin-polarised): 51 s on 16 vCPUs (AMD EPYC)."]}}